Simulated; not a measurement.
{"formula": "Ba3P", "space_group": "R-3m", "property": "plasma frequency and Fermi velocity", "method": {"name": "r²SCAN+rVV10", "program": "The DFT code and BoltzTraP2 26.3.1", "known_error": "In our tests on 28 metals, its plasma frequencies missed the measured ones by 13% in the median and were mostly too high, most of all in the magnets Fe and FeSn, at 1.7 and 2.6 times the measured."}, "notes": ["BoltzTraP2 interpolated the bands from 595 irreducible k-points. The sums over the Fermi surface are at 300 K, without spin–orbit coupling. The plasma frequency is Drude's, unscreened. All electrons are taken to have one mean free path λ, which isn't calculated. Correlations that make electrons heavier are left out.", "These are the figures of the magnetic order that is given, and can change much with that order."], "caution": "Some of these results are doubtful; see the notes after them.", "values": {"plasma_frequency_eV": 0.49, "rms_fermi_velocity_1e5_m_per_s": 1.82, "resistivity_times_mean_free_path_1e-16_ohm_m2": 410, "lowest_plasma_frequency_eV": 0.06, "highest_plasma_frequency_eV": 0.6, "resistivity_times_mean_free_path_along_best_axis_1e-16_ohm_m2": 276, "resistivity_times_mean_free_path_along_worst_axis_1e-16_ohm_m2": null}, "structure": {"cell": {"a": 4.616, "c": 35.046}, "sites": [["Ba", "3a", 0, 0, 0], ["Ba", "6c", 0, 0, 0.2154], ["P", "3b", 0, 0, 0.5]], "relaxed_in": "r²SCAN+rVV10", "starting_structure": "a calculated one from the Alexandria database"}, "ground_state": {"method": "r²SCAN+rVV10", "program": "dft", "energy_above_hull_meV_per_atom": 41, "magnetic_order": "antiferromagnetic", "kind_of_order_is_decided_in_this_method": false}, "notes_on_the_results": {"notes": ["The plasma frequency is 0.60 eV in the ab plane and 0.06 along c, with a root mean square of 0.49. On their own k-mesh, these sums have 0.15 states per eV and atom at the Fermi level.", "The resistivity times λ is 276 × 10⁻¹⁶ Ω m² in the ab plane and 13000 along c, with a harmonic mean of 410. A product of over 999 isn't given as a value, since it is only rough, and the k-mesh's noise can make it far too low.", "A plasma frequency under 0.2 eV may be mostly the k-mesh's noise.", "In this method it has few carriers, whose number rests on a slight overlap of the bands, so these figures are only rough.", "The remaining notes are on the crystal's structure and ground state.", "The magnetic order is undecided, since the lowest states are too close to rank with confidence. DFT often gives a metal weak moments that the real one lacks, so this one's may not be real.", "In its magnetic order, a distortion shifts atoms by up to 0.04 Å, which is averaged out in the structure that is given.", "The ground state's bands, in r²SCAN+rVV10, touch or overlap only slightly, and that functional can close a real gap."]}, "run_times": {"this_property": ["r²SCAN+rVV10 single point with band energies, 9 runs (16 atoms, 400 k-points, spin-polarised): from 78 s (bands at 14 k-points) to 5.4 min (bands at 320 k-points) on 16 vCPUs (AMD EPYC), summing to 30 min.", "BoltzTraP2, band interpolation and Boltzmann transport, 5 runs (16 atoms): from 3 s (26 bands, 33 irreducible k-points) to 11 s (28 bands, 595 irreducible k-points) on 4 vCPUs (AMD EPYC), summing to 27 s.", "Together these used 8.1 vCPU-hours."]}}